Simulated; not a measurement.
{"formula": "Zr2Ni2InSb", "space_group": "I-42d", "property": "band gap", "method": {"name": "HSE06, without phonons or spin–orbit coupling, but for the values that name the coupling", "program": "dft", "known_error": "In our tests on eight compounds of Cr, Fe, Co or Ni without moments, HSE06's gap was always wider than the measured one, by 0.5 to 2.3 eV, about as much as it lay above plain r²SCAN's."}, "notes": ["The change that spin–orbit coupling makes to the gap is from HSE06 made self-consistent with it."], "values": {"band_gap_eV": 0.57, "gap_type": "direct", "valence_top_at": "Γ", "conduction_bottom_at": "Γ", "least_direct_gap_eV": 0.57, "band_gap_with_spin_orbit_eV": 0.57, "least_direct_gap_with_spin_orbit_eV": 0.57}, "structure": {"cell": {"a": 6.107, "c": 12.239}, "sites": [["Zr", "8c", 0, 0, 0.2459], ["Ni", "8d", 0.2598, 0.25, 0.125], ["In", "4a", 0, 0, 0], ["Sb", "4b", 0, 0, 0.5]], "relaxed_in": "r²SCAN", "starting_structure": "a calculated one from the Open Quantum Materials Database"}, "ground_state": {"method": "r²SCAN", "program": "dft", "energy_above_hull_meV_per_atom": 0, "band_gap_eV": 0.6, "band_gap_with_spin_orbit_eV": 0.6, "magnetic_order": "none"}, "run_times": {"this_property": ["HSE06 single point with band energies (12 atoms, 75 k-points, bands at 5 k-points): 67 s on 16 vCPUs (AMD EPYC).", "HSE06 single point (12 atoms, 16 k-points): 14 s on 16 vCPUs (AMD EPYC).", "HSE06+SOC single point (12 atoms, 16 k-points): 94 s on 16 vCPUs (AMD EPYC).", "Together these used 47 vCPU-minutes."]}}